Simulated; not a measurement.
{"material": "P4₂/mnm TiO₂(110), distorted by relaxation, on Pm-3m FeCo(110)", "what": "A dielectric film's permittivity, and the inverse capacitance of its ideal interface, calculated in r²SCAN+rVV10", "check_against_measurements": "The interface capacitance from this method failed its check against measurements, so it is only an ideal, abrupt interface's and shouldn't be taken for a real device's. On six measured capacitors it did worse than guessing, being about 60 m²/F too low for two of amorphous Al₂O₃, for which sapphire stood in, and from 7 too low to 9 too high for the others. The permittivities were far better than guessing, but also missed the bars that were set beforehand: the static one through a few crystals with soft modes, and the electronic one narrowly.", "cell": {"method": "Both lattices are from r²SCAN+rVV10 in VASP, and the electrode is strained to fit the film. This is the pair's smallest fit, whose faces needn't be those that would grow. The learned potential PET-MAD, with D3's dispersion, relaxed 32 placings and chose the endings and how the two lie. The potential has no spin, so it held the electrode rigid, with stand-ins for any Fe or Co. r²SCAN+rVV10 in our DFT code then relaxed the stack to 0.01 eV/Å, within any symmetry that it nearly had, and with the electrode's last 3 Å held where that potential left it. In DFT the electrode started as a ferromagnet. It wasn't searched for unstable modes, and nothing tests whether the two would react.", "film": {"bulk_lattice_lengths_A": [4.587, 4.587, 2.957], "atoms": 126, "thickness_between_outer_atoms_A": 22.2, "plane_at_the_interface_before_relaxing": "3 O"}, "electrode": {"bulk_lattice_lengths_A": [2.828, 2.828, 2.828], "atoms": 50, "thickness_between_outer_atoms_A": 8.1, "plane_at_the_interface_before_relaxing": "5 Fe and 5 Co", "strain_in_the_plane": "+4.6% and −2.7%"}, "shortest_distance_across": "1.88 Å, from the electrode's Co to the film's O"}, "warnings": ["Some of these results are doubtful; see the notes after them."], "with_frozen_ions": {"method": "r²SCAN+rVV10, with electrons and then holes drawn in by a charged sheet over the film. The ions are frozen.", "program": "our DFT code", "no_value": "The gate changed the filling of the film's own levels by more than our limit, which is 2% of the added carriers, with both electrons and holes. That says nothing of a real stack's leakage, since this functional's gaps are too narrow and the levels may belong to the film's cut faces."}, "bulk_crystal": {"method": "The dielectric response of the film's bulk crystal in r²SCAN+rVV10, along the film's normal, at 0 K and in a fixed cell", "program": "our DFT code", "known_error": "Against measurements, the electronic value was 5% too high on average (41 crystals). The static one was a median of 5% off (43), but up to 60% too high where a mode is soft, and over three times too high in rutile.", "warnings": ["Some of these results are doubtful; see the notes after them."], "pressure_at_this_lattice_GPa": -1.0, "static_permittivity": 311.0, "electronic_permittivity": 6.61, "notes_on_the_results": {"warnings": ["The static dielectric tensor may be off by 0.2% because a polar mode is soft. Rerun with .accuracy('high') and without any SCF tolerance, then compare the two tensors."]}}, "structure": {"about": "As relaxed above. The first 126 atoms are the film's.", "cell_in_the_plane_A": [[2.957, 0.0], [0.0, 19.463]], "symbols": "O Ti Ti O O O O Ti Ti O O O O Ti Ti O O O O Ti Ti O O O O Ti Ti O O O O Ti Ti O O O O Ti Ti O O O O Ti Ti O O O O Ti Ti O O O O Ti Ti O O O O Ti Ti O O O O Ti Ti O O O O Ti Ti O O O O Ti Ti O O O O Ti Ti O O O O Ti Ti O O O O Ti Ti O O O O Ti Ti O O O O Ti Ti O O O O Ti Ti O O O O Ti Ti O O O Fe Co Fe Co Fe Co Fe Co Fe Co Fe Co Fe Co Fe Co Fe Co Fe Co Fe Co Fe Co Fe Co Fe Co Fe Co Fe Co Fe Co Fe Co Fe Co Fe Co Fe Co Fe Co Fe Co Fe Co Fe Co", "positions_A": "0.00 3.13 37.48; 0.00 -0.11 35.98; 1.48 3.13 36.42; 1.48 5.16 36.32; 1.48 1.11 36.32; 0.00 3.13 34.94; 2.96 19.35 34.19; 0.00 3.13 33.11; 1.48 19.35 32.79; 1.48 1.85 32.94; 1.48 4.42 32.94; 0.00 -0.11 31.63; 0.00 3.13 30.94; 0.00 -0.11 29.55; 1.48 3.13 29.76; 1.48 5.11 29.66; 1.48 1.15 29.65; 0.00 3.13 28.39; 0.00 -0.11 27.65; 0.00 3.13 26.51; 1.48 -0.11 26.35; 1.48 1.86 26.40; 1.48 4.41 26.40; 0.00 -0.11 25.10; 0.00 3.13 24.42; 0.00 -0.12 23.13; 1.48 3.13 23.21; 1.48 5.11 23.13; 1.48 1.15 23.13; 0.00 3.12 21.87; 0.00 -0.12 21.13; 2.96 3.13 19.98; 1.48 -0.12 19.90; 1.48 1.85 19.86; 1.48 4.40 19.91; 2.96 19.34 18.56; 2.96 3.22 17.92; 0.00 -0.13 16.67; 1.48 3.15 16.69; 1.48 5.14 16.24; 1.48 1.14 16.54; 2.96 2.95 15.38; 0.00 9.62 37.49; 0.00 6.38 35.98; 1.48 9.62 36.43; 1.48 11.64 36.32; 1.48 7.60 36.32; 0.00 9.62 34.94; 2.96 6.38 34.19; 0.00 9.62 33.12; 1.48 6.38 32.80; 1.48 8.34 32.95; 1.48 10.91 32.95; 0.00 6.38 31.63; 0.00 9.62 30.94; 0.00 6.38 29.57; 1.48 9.62 29.77; 1.48 11.60 29.66; 1.48 7.64 29.66; 0.00 9.62 28.40; 0.00 6.37 27.66; 0.00 9.62 26.52; 1.48 6.37 26.37; 1.48 8.34 26.41; 1.48 10.89 26.40; 0.00 6.38 25.11; 0.00 9.61 24.42; 0.00 6.37 23.16; 1.48 9.62 23.22; 1.48 11.59 23.14; 1.48 7.64 23.13; 0.00 9.62 21.88; 0.00 6.38 21.14; 0.00 9.61 19.99; 1.48 6.36 19.93; 1.48 8.33 19.88; 1.48 10.89 19.87; 2.96 6.31 18.56; 2.96 9.60 17.93; 0.00 6.40 16.70; 1.48 9.61 16.74; 1.48 11.57 16.63; 1.48 7.66 16.58; 2.96 9.66 15.30; 0.00 16.11 37.48; 0.00 12.87 35.99; 1.48 16.11 36.43; 1.48 18.13 36.32; 1.48 14.09 36.32; 0.00 16.11 34.94; 2.96 12.87 34.20; 0.00 16.11 33.12; 1.48 12.87 32.80; 1.48 14.82 32.94; 1.48 17.40 32.94; 0.00 12.86 31.64; 0.00 16.11 30.94; 0.00 12.86 29.57; 1.48 16.11 29.76; 1.48 18.09 29.65; 1.48 14.13 29.66; 0.00 16.11 28.39; 0.00 12.86 27.66; 0.00 16.11 26.51; 1.48 12.86 26.37; 1.48 14.83 26.40; 1.48 17.38 26.40; 0.00 12.86 25.11; 0.00 16.10 24.42; 0.00 12.86 23.17; 1.48 16.11 23.22; 1.48 18.08 23.13; 1.48 14.13 23.13; 0.00 16.11 21.88; 0.00 12.85 21.15; 2.96 16.10 19.99; 1.48 12.86 19.94; 1.48 14.82 19.93; 1.48 17.37 19.85; 2.96 12.92 18.57; 2.96 15.98 17.92; 2.96 12.82 16.72; 1.48 16.06 16.70; 1.48 18.05 16.56; 1.48 14.07 16.26; 2.96 16.24 15.37; 1.48 13.44 6.00; 2.96 11.50 6.00; 1.48 11.50 7.98; 2.96 13.44 7.98; 1.48 13.44 9.97; 2.96 11.50 9.96; 1.48 11.51 11.97; 2.96 13.43 11.95; 1.48 13.46 14.06; 2.96 11.52 13.86; 1.48 9.55 6.00; 2.96 7.60 6.00; 1.48 7.60 7.98; 2.96 9.55 7.98; 1.48 9.55 9.96; 2.96 7.60 9.96; 1.48 7.59 11.95; 2.96 9.55 11.91; 1.48 9.54 13.87; 2.96 7.57 13.84; 1.48 5.66 6.00; 2.96 3.71 6.00; 1.48 3.71 7.98; 2.96 5.66 7.98; 1.48 5.66 9.97; 2.96 3.71 9.94; 1.48 3.72 11.90; 2.96 5.67 11.94; 1.48 5.65 14.06; 2.96 3.76 13.68; 1.48 1.77 6.00; 2.96 19.28 6.00; 1.48 19.28 7.98; 2.96 1.77 7.98; 1.48 1.76 9.97; 2.96 19.28 9.96; 1.48 19.29 11.94; 2.96 1.77 11.95; 1.48 1.72 14.10; 2.96 19.29 13.77; 1.48 17.34 6.00; 2.96 15.39 6.00; 1.48 15.39 7.98; 2.96 17.34 7.98; 1.48 17.34 9.97; 2.96 15.39 9.94; 1.48 15.39 11.91; 2.96 17.34 11.95; 1.48 17.40 14.09; 2.96 15.35 13.70"}, "notes_on_the_results": {"warnings": ["In the film's middle, bonds have changed by 0.04 Å rms and the spacing by +0.4%. So it is no longer quite the named crystal."]}, "run_times": ["structure search with the learned potential PET-MAD and D3 (176 atoms): 381 s on 16 vCPUs (AMD EPYC).", "r²SCAN+rVV10 relaxation of the stack in our DFT code, with no result: 611 s on 32 vCPUs (AMD EPYC).", "r²SCAN+rVV10 relaxation of the stack in our DFT code (176 atoms): 1,880 s on 60 vCPUs (Intel Xeon).", "r²SCAN+rVV10 gating of the stack with frozen ions in our DFT code, 2 runs (176 atoms): 2,652 to 2,709 s each on 60 vCPUs (Intel Xeon).", "r²SCAN+rVV10 dielectric response of the bulk crystal in our DFT code (6 atoms): 30 s on 16 vCPUs (Intel Xeon)."]}